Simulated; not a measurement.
{"formula": "Ca4Sb2S", "space_group": "I-42d", "property": "large polarons", "method": {"name": "r²SCAN+rVV10, by Fröhlich's model and Feynman's solution of it, from the band masses, the Born charges and the vibrations at Γ, with the response to a field in r²SCAN", "program": "dft", "known_error": "In our tests on six simple semiconductors and halides, the electrons' coupling lay within 20% of the value that follows from measurements in five (listed by Devreese, arXiv:cond-mat/0004497) and was half of it in CuCl (whose measured phonon we took from memory), and holes, edges of d or f bands and compounds of Pb, Bi or Po weren't tested."}, "notes": ["Spin–orbit coupling is left out. Where an edge is made of the levels of Sb, other than s levels, it can change that carrier's mass severalfold, and the other values change with the mass.", "Masses are in electron masses, at the polar phonons' energy from each band edge, and α is the Fröhlich coupling. The model leaves out short-range forces, which can trap a carrier whatever its α.", "The remaining notes are on the crystal's structure and ground state.", "The gap in r²SCAN+rVV10 is typically 20 to 30% too narrow, by our tests.", "With spin–orbit coupling a gap in r²SCAN+rVV10 is usually too narrow, so it needn't be nearer the real one than the gap without."], "caution": "Some of these results are doubtful; see the notes after them.", "values": {"electron_frohlich_coupling": 1.77, "electron_polaron_binding_meV": 41, "electron_polaron_mass_m_e": 1.0, "hole_frohlich_coupling": 1.47, "hole_polaron_binding_meV": 33, "hole_polaron_mass_m_e": 0.62, "mean_longitudinal_polar_phonon_meV": 22}, "structure": {"cell": {"a": 9.103, "c": 9.419}, "sites": [["Ca", "16e", 0.071, 0.1903, 0.3041], ["Sb", "8d", 0.3724, 0.25, 0.125], ["S", "4a", 0, 0, 0]], "relaxed_in": "r²SCAN+rVV10", "starting_structure": "a calculated one from the Materials Project"}, "ground_state": {"method": "r²SCAN+rVV10", "program": "dft", "energy_above_hull_meV_per_atom": 68, "magnetic_order": "none"}, "notes_on_the_results": {"notes": ["ε∞ is 8.08 and ε₀ is 27.1, and 1/ε∞ − 1/ε₀, as a mean over directions, is 0.0833. The longitudinal polar modes that screen most lie between 9 and 32 meV. One mean stands for them only roughly.", "Electrons, at Γ: the conductivity mass is 0.57, and α uses ⟨√m⟩² = 0.78. Summed over the polar modes, α is 1.77, and with a mean phonon of 23 meV the length √(ħ/2mω) is 14.6 Å. The polaron is bound by 41.4 meV, and its mass is 1.0. With the band's anisotropy, the coupling adds to the polaron's mass, to first order, as α = 2.89 would in a round band. By direction and band, the masses run from about 0.20 to 2.4 or more, so one mass stands for them only roughly.", "Holes, at Γ: the conductivity mass is 0.47, and α uses ⟨√m⟩² = 0.46, over 2 bands. Summed over the polar modes, α is 1.47, and with a mean phonon of 22 meV the length √(ħ/2mω) is 19.4 Å. The polaron is bound by 32.7 meV, and its mass is 0.62. By direction and band, the masses run from about 0.17 to 1.3 or more, so one mass stands for them only roughly. The band is no ellipsoid, and by a rough estimate its warping could change the polaron's mass by a tenth to a fifth.", "Each band within 0.12 eV of an edge is calculated out to 0.4 Å⁻¹ from it, and interpolated smoothly between the calculated directions. The conductivity mass is from the carriers' mean squared speed in those bands, by Boltzmann's weights. Their kT is set to two fifths of the phonons' energy, so that a parabolic band's current would be carried at that energy.", "For the coupling and the range of masses, a band is taken as a parabola in each direction, which understates α and the polaron's mass where it flattens further out. Where it doesn't reach the phonons' energy, the parabola is fitted where it comes nearest to that, and is rough. In the coupling, a split-off band counts by its Boltzmann factor at 300 K, or is left out if it's over 0.04 eV away and flat in some direction. A polaron's mass is the conductivity mass times the factor that Feynman's whole solution gives for the ellipsoid that best fits its band.", "With so narrow a calculated gap, ε∞ and a light band's mass can be far off, and the polarons' values with them."]}, "run_times": {"this_property": ["r²SCAN+rVV10 finite-difference Γ-point phonons with their ground state, 2 runs (14 atoms): 99 s (4×4×4 k-mesh) and 6.3 min (256 k-points) on 16 vCPUs.", "r²SCAN DFPT permittivity and Born charges with their ground state (14 atoms, 4×4×4 k-mesh, further k-points of its own for the field's response): 34 s on 16 vCPUs (AMD EPYC).", "r²SCAN+rVV10 single point with band energies (14 atoms, 3×3×3 k-mesh, bands at 49 k-points): 17 s on 16 vCPUs (Intel Xeon).", "Together these used 2.3 vCPU-hours."]}}